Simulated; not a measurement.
{"reaction": "V(NEt2)4 → V(NHEt)(NEt2)3 + C2H4", "what": "Loss of an alkene from NEt2 in tetrakis(diethylamido)vanadium, in the gas", "ligands": {"NEt2": "diethylamido", "NHEt": "ethylamido"}, "about": "Each species is calculated as one uncharged molecule in vacuum, in its lowest form found, whatever its form in a real solid, liquid or vapour. Molecules are chosen to fill series, and some have never been made.", "series": ["Loss of an alkene from NEt2 in M(NEt2)4, in the gas", "Loss of an alkene from X in VX4, in the gas"], "method": {"program": "The DFT code, in Gaussian basis sets, with all electrons and scalar relativity (X2C).", "structures": "Shapes, conformers and spins were searched with the learned potential OrbMol-v2. The lowest few of each spin were then relaxed in PBE0-D3(BJ), which also gave the harmonic vibrations. That used x2c-TZVPPall on C and H, and the energies' basis on other atoms.", "energies": "Single points on those structures, each with a search for lower electronic states, in x2c-TZVPPall (quadruple zeta from K on) with added diffuse functions, and with no counterpoise correction. Open shells are unrestricted, and so is a singlet where that lowers it. Each species has the spin that is lowest in ωB97M-V, which is the main method. ωB97M(2) is a double hybrid. Its second-order term can fail badly for a partly filled d shell, above all in the first row.", "thermal_terms": "An ideal gas at 1 bar, of rigid rotors with PBE0-D3(BJ)'s unscaled harmonic vibrations. The entropy of modes under about 100 cm⁻¹ is damped by Grimme's formula. Only one conformer counts, so entropies and free energies of floppy molecules are rough. All the methods share these terms, and the spin–orbit shift.", "charges_and_bond_orders": "Intrinsic charges and spin populations come from the DFT code's own form of intrinsic atomic orbitals, and bond orders are Wiberg–Mayer indices in similar orbitals.", "spin_orbit_coupling": "Only degenerate radicals' first-order lowering is counted, from their PBE0 orbitals, or for a free atom from the DFT code's built-in PBE atom."}, "check_against_measurements": "This kind of step is unchecked, as the check had no such case. On 16 measured enthalpies of reductive elimination (of H2, CH4, SiH4 or a halogen, mostly from groups 13 and 14), ωB97M-V is off by a mean of 11 kJ/mol (3.7%), and passes the marks that were set beforehand.", "check_of_the_search": "Of 139 random reactions that were searched again, with 2.5 times the effort and other random starts, 0 of 263 species and 2 of 32 saddles came out over 4 kJ/mol lower. The largest fall in a barrier was 41 kJ/mol (13%). The reaction enthalpies moved by a mean of 0.1 kJ/mol (0.04%). That leaves out 1 whose repeat hadn't ended.", "products_less_reactants": {"enthalpy_at_298_K_kJ_per_mol": {"ωB97M-V": 76.1, "PBE0-D3(BJ)": 88.9, "r²SCAN-D4": 80.5, "ωB97M(2)": 79.9}, "agreement": "The 4 values agree on its sign. They span 13 kJ/mol, or 17% of ωB97M-V's.", "its_parts_kJ_per_mol": {"ωB97M-V electronic energy": 87.8, "spin–orbit shift": 0.0, "PBE0-D3(BJ) zero-point energy": -15.6, "heating to 298 K": 3.9}, "PBE0-D3(BJ)_entropy_at_298_K_J_per_mol_K": 177, "ωB97M-V_Gibbs_energy_at_1_bar_kJ_per_mol": {"298 K": 23, "500 K": -13, "700 K": -49}, "D3(BJ)_dispersion's_part_of_PBE0's_value_kJ_per_mol": 19.2}, "barrier": {"path": "One step, in the reactant's spin, in which a hydrogen moves from the alkyl group's second carbon to the ligand's donor atom, whose bond to that group breaks. No other mechanism was searched, and one may be faster.", "search": "It's the lowest found in 48 tries with the learned potential OrbMol-v2, refined in PBE0-D3(BJ). Only the potential's own saddle, which lies close by, was followed downhill to both sides.", "check_against_measurements": "This kind of step is unchecked, as the check had no such case. A check on 9 measured activation energies (of β-hydride elimination from alkyls of B, Al and Ga, and of the decay of SiH4, Si2H6 and GeH4) missed its marks, as only 5 gave a saddle in PBE0. With ωB97M-V added for such saddles, 9 of the same cases give one, and ωB97M-V is off by a mean of 10 kJ/mol (6.3%), and most on Si2H6, whose saddle lies under its products. Its changes between like molecules are 83% off, and too few are clear for a verdict.", "from_the_separate_reactants_to_the_saddle_without_tunnelling": {"enthalpy_at_298_K_kJ_per_mol": {"ωB97M-V": 265.9, "PBE0-D3(BJ)": 256.7, "r²SCAN-D4": 247.7, "ωB97M(2)": 263.8}, "agreement": "The 4 values agree on its sign. They span 18 kJ/mol, or 7% of ωB97M-V's.", "its_parts_kJ_per_mol": {"ωB97M-V electronic energy": 281.1, "spin–orbit shift": 0.0, "PBE0-D3(BJ) zero-point energy": -14.2, "heating to 298 K": -1.1}, "PBE0-D3(BJ)_entropy_at_298_K_J_per_mol_K": -9, "ωB97M-V_Gibbs_energy_at_1_bar_kJ_per_mol": {"298 K": 269, "500 K": 269, "700 K": 270}, "D3(BJ)_dispersion's_part_of_PBE0's_value_kJ_per_mol": -6.5}, "saddle_in_PBE0-D3(BJ)": {"imaginary_wavenumber_cm⁻¹": 815, "breaking": [{"bond": "C–H", "length_Å": 1.735, "order": 0.28}, {"bond": "N–C", "length_Å": 1.535, "order": 0.89}], "forming": [{"bond": "N–H", "length_Å": 1.139, "order": 0.59}], "moving_hydrogen's_intrinsic_charge_e": 0.25, "centre's_intrinsic_charge_e": 1.27, "atoms_Å": "V 0.000 0.000 0.000; C 3.504 -0.956 -1.091; C 2.622 -1.249 0.115; N 1.763 -0.158 0.521; C 2.432 1.044 0.982; C 3.199 0.858 2.282; H 2.894 -0.681 -1.953; H 4.204 -0.141 -0.896; H 4.092 -1.838 -1.352; H 1.986 -2.107 -0.116; H 3.253 -1.560 0.959; H 3.112 1.437 0.214; H 1.678 1.825 1.155; H 2.541 0.490 3.070; H 4.026 0.155 2.167; H 3.615 1.812 2.608; C -0.182 -3.991 0.584; C -0.473 -2.604 1.136; N -0.835 -1.630 0.122; C -2.000 -1.958 -0.678; C -3.262 -2.243 0.121; H 0.165 -4.647 1.384; H 0.592 -3.951 -0.185; H -1.069 -4.449 0.143; H -1.264 -2.674 1.895; H 0.409 -2.226 1.657; H -1.784 -2.819 -1.324; H -2.188 -1.117 -1.350; H -3.503 -1.409 0.782; H -3.164 -3.140 0.734; H -4.104 -2.397 -0.555; C -0.092 2.444 3.070; C -0.545 1.059 2.723; N -0.933 1.235 1.248; C -2.368 1.537 1.144; C -2.783 2.061 -0.213; H -0.436 2.252 1.380; H -0.786 3.011 3.689; H 0.919 2.509 3.470; H -1.417 0.661 3.251; H 0.242 0.304 2.773; H -2.590 2.290 1.909; H -2.930 0.636 1.400; H -2.572 1.345 -1.009; H -3.853 2.275 -0.215; H -2.256 2.987 -0.447; C 1.599 2.292 -2.627; C 0.277 2.026 -1.925; N -0.055 0.626 -1.736; C -0.058 -0.192 -2.928; C -1.136 0.197 -3.928; H 2.418 1.787 -2.113; H 1.807 3.364 -2.632; H 1.588 1.955 -3.664; H 0.302 2.504 -0.938; H -0.534 2.536 -2.463; H -0.206 -1.231 -2.623; H 0.921 -0.164 -3.425; H -1.128 -0.484 -4.781; H -0.985 1.208 -4.310; H -2.126 0.158 -3.467"}}, "rates": {"method": "Transition-state theory for this one path, with no tunnelling or recrossing. It's capped where the step or its reverse would outrun the collisions of hard spheres 5 Å across. It's the forward rate alone, in the high-pressure limit, so a small molecule at a reactor's pressure can be far slower, and a surface far faster. The rates aren't checked against measurements, and an error of 10 kJ/mol changes one 8-fold at 300 °C. The methods share their entropies, whose error can be tenfold too, and isn't in the spread.", "200 °C": {"log10_of_the_rate_per_s": {"ωB97M-V": -16.7, "PBE0-D3(BJ)": -15.7, "r²SCAN-D4": -14.7, "ωB97M(2)": -16.5}, "spread_across_methods_in_powers_of_ten": 2.0, "in_ωB97M-V": {"set_by": "the saddle", "ΔH_kJ_per_mol": 266, "log10_of_the_prefactor_of_exp(−ΔH/RT)_per_s": 12.6}}, "300 °C": {"log10_of_the_rate_per_s": {"ωB97M-V": -11.5, "PBE0-D3(BJ)": -10.6, "r²SCAN-D4": -9.8, "ωB97M(2)": -11.3}, "spread_across_methods_in_powers_of_ten": 1.7, "in_ωB97M-V": {"set_by": "the saddle", "ΔH_kJ_per_mol": 266, "log10_of_the_prefactor_of_exp(−ΔH/RT)_per_s": 12.7}}, "400 °C": {"log10_of_the_rate_per_s": {"ωB97M-V": -7.8, "PBE0-D3(BJ)": -7.1, "r²SCAN-D4": -6.4, "ωB97M(2)": -7.6}, "spread_across_methods_in_powers_of_ten": 1.4, "in_ωB97M-V": {"set_by": "the saddle", "ΔH_kJ_per_mol": 266, "log10_of_the_prefactor_of_exp(−ΔH/RT)_per_s": 12.8}}}, "species": [{"species": "V(NEt2)4", "name": "tetrakis(diethylamido)vanadium", "formula": "C16H40N4V", "spin": "doublet", "⟨S²⟩_in_ωB97M-V": 0.765, "starts_relaxed": {"by the learned potential": 96, "by DFT, until clearly higher": 2}, "in_PBE0-D3(BJ)": {"bonds_to_the_centre": [{"ligand": "NEt2", "count": 4, "distances_Å": {"V–N": 1.863}, "bond_order": 0.93, "relaxed_force_constant_N_per_m": 311, "ligand's_intrinsic_charge_e": -0.33}], "angles_degrees": {"N–V–N": [109, 111]}, "centre's_charge_e": {"intrinsic": 1.28, "Bader": 1.95}, "centre's_intrinsic_spin_population": 1.17, "dipole_moment_D": 0.05, "highest_filled_level_eV": -5.58, "orbital_gap_eV": 4.99, "zero_point_energy_kJ_per_mol": 1460.7, "entropy_at_298_K_J_per_mol_K": 792, "strongest_harmonic_infrared_bands_[cm⁻¹,km/mol]": [[1043, 311], [1397, 184], [2987, 290], [3048, 253], [3124, 386]], "atoms_Å": "V 0.000 0.000 0.000; C 3.569 -0.711 -1.139; C 2.658 -1.115 0.011; N 1.791 -0.064 0.508; C 2.470 1.081 1.078; C 3.211 0.774 2.372; H 2.981 -0.334 -1.977; H 4.280 0.065 -0.848; H 4.146 -1.572 -1.483; H 2.023 -1.939 -0.323; H 3.268 -1.522 0.830; H 3.175 1.524 0.360; H 1.719 1.850 1.271; H 2.532 0.352 3.115; H 4.024 0.063 2.217; H 3.647 1.686 2.786; C 0.079 -4.061 0.378; C -0.248 -2.716 1.011; N -0.704 -1.722 0.061; C -1.936 -2.044 -0.631; C -3.095 -2.446 0.270; H 0.478 -4.748 1.127; H 0.822 -3.947 -0.414; H -0.806 -4.528 -0.061; H -0.988 -2.868 1.809; H 0.645 -2.324 1.503; H -1.766 -2.845 -1.366; H -2.226 -1.166 -1.215; H -3.254 -1.703 1.053; H -2.922 -3.409 0.753; H -4.014 -2.531 -0.314; C -0.471 2.332 3.291; C -0.725 1.012 2.576; N -0.926 1.140 1.147; C -2.067 1.937 0.746; C -3.413 1.466 1.276; H 0.376 2.859 2.848; H -1.339 2.992 3.243; H -0.250 2.155 4.345; H -1.578 0.507 3.051; H 0.134 0.353 2.733; H -2.103 1.940 -0.346; H -1.917 2.984 1.046; H -3.461 1.500 2.366; H -4.212 2.105 0.893; H -3.618 0.442 0.961; C 1.448 2.414 -2.581; C 0.092 2.064 -1.984; N -0.125 0.652 -1.737; C -0.057 -0.203 -2.903; C -1.162 0.056 -3.917; H 2.253 2.045 -1.944; H 1.551 3.497 -2.672; H 1.581 1.988 -3.577; H -0.013 2.588 -1.030; H -0.701 2.464 -2.631; H -0.121 -1.239 -2.562; H 0.917 -0.113 -3.406; H -1.102 -0.662 -4.737; H -1.090 1.056 -4.350; H -2.144 -0.037 -3.449"}}, {"species": "V(NHEt)(NEt2)3", "name": "tris(diethylamido)(ethylamido)vanadium", "formula": "C14H36N4V", "spin": "doublet", "⟨S²⟩_in_ωB97M-V": 0.765, "starts_relaxed": {"by the learned potential": 68, "by DFT, until clearly higher": 2}, "in_PBE0-D3(BJ)": {"bonds_to_the_centre": [{"ligand": "NHEt", "count": 1, "distances_Å": {"V–N": 1.859}, "bond_order": 0.96, "relaxed_force_constant_N_per_m": 310, "ligand's_intrinsic_charge_e": -0.34}, {"ligand": "NEt2", "count": 3, "distances_Å": {"V–N": 1.854}, "bond_order": 0.96, "relaxed_force_constant_N_per_m": 324, "ligand's_intrinsic_charge_e": -0.31}], "angles_degrees": {"N–V–N": [107, 108, 111, 112]}, "centre's_charge_e": {"intrinsic": 1.29, "Bader": 1.95}, "centre's_intrinsic_spin_population": 1.17, "dipole_moment_D": 0.19, "highest_filled_level_eV": -5.68, "orbital_gap_eV": 5.05, "zero_point_energy_kJ_per_mol": 1310.9, "entropy_at_298_K_J_per_mol_K": 750, "strongest_harmonic_infrared_bands_[cm⁻¹,km/mol]": [[623, 158], [1040, 203], [2989, 177], [3048, 162], [3122, 242]], "atoms_Å": "V 0.000 0.000 0.000; C -3.384 -0.071 1.746; C -2.576 -1.083 0.950; N -1.145 -0.951 1.113; H -3.179 -0.164 2.816; H -3.125 0.946 1.446; H -4.457 -0.216 1.595; H -2.895 -2.098 1.225; H -2.806 -0.972 -0.115; H -0.865 -1.125 2.072; C 2.545 -1.640 2.490; C 2.080 -1.730 1.043; N 1.736 -0.439 0.479; C 2.871 0.351 0.043; C 3.499 -0.127 -1.259; H 1.758 -1.216 3.117; H 3.427 -1.006 2.589; H 2.801 -2.629 2.878; H 2.855 -2.224 0.441; H 1.201 -2.376 0.991; H 3.637 0.370 0.830; H 2.540 1.385 -0.085; H 2.769 -0.089 -2.070; H 3.859 -1.155 -1.183; H 4.350 0.503 -1.529; C -1.223 0.620 -3.802; C -0.050 0.326 -2.877; N -0.390 -0.513 -1.747; C -0.648 -1.903 -2.073; C 0.586 -2.694 -2.487; H -1.612 -0.289 -4.263; H -0.914 1.291 -4.607; H -2.039 1.094 -3.255; H 0.343 1.270 -2.492; H 0.766 -0.117 -3.467; H -1.403 -1.969 -2.867; H -1.092 -2.377 -1.193; H 0.322 -3.734 -2.692; H 1.333 -2.677 -1.692; H 1.048 -2.288 -3.389; C -0.740 3.765 -1.251; C -1.239 2.563 -0.463; N -0.192 1.836 0.226; C 0.379 2.523 1.369; C -0.555 2.648 2.565; H -0.294 4.519 -0.600; H 0.014 3.465 -1.981; H -1.566 4.239 -1.787; H -1.736 1.870 -1.148; H -2.017 2.894 0.240; H 0.723 3.523 1.073; H 1.272 1.974 1.679; H -1.447 3.231 2.329; H -0.879 1.660 2.898; H -0.047 3.144 3.394"}}, {"species": "C2H4", "name": "ethylene", "formula": "C2H4", "smiles": "C=C", "spin": "singlet"}], "run_times": ["search over shapes, conformers and spins, with the learned potential OrbMol-v2, 3 runs (6 to 61 atoms): 14 to 2,067 s each on 4 vCPUs (AMD EPYC).", "PBE0-D3(BJ) relaxations and vibrations, in the DFT code, 2 runs (55 to 61 atoms): 1,365 to 2,121 s each on 32 vCPUs (AMD EPYC).", "single points in four functionals, with PBE0's charges and bond orders, in the DFT code, 3 runs (55 to 61 atoms): 640 to 1,025 s each on 32 vCPUs (AMD EPYC).", "PBE0-D3(BJ) relaxations and vibrations, in the DFT code (6 atoms): 10 s on 4 vCPUs (AMD EPYC).", "single points in four functionals, with PBE0's charges and bond orders, in the DFT code (6 atoms): 17 s on 4 vCPUs (AMD EPYC).", "search for the saddle point, with the learned potential OrbMol-v2 (61 atoms): 5,432 s on 4 vCPUs (AMD EPYC).", "PBE0-D3(BJ) saddle search and vibrations, in the DFT code (61 atoms): 2,459 s on 32 vCPUs (Intel Xeon)."]}